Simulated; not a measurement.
{"material": "amorphous Ta₇₀Si₁₂Zr₁₂Ti₆ oxide", "family": "optical oxide films and glasses", "design": {"base": "Ta", "second": "Si", "second_percent": 12, "third": "Ti", "third_percent": 6, "fourth": "Zr", "fourth_percent": 12}, "nominal_atomic_percent": {"O": 70.15, "Si": 3.58, "Ta": 20.9, "Ti": 1.79, "Zr": 3.58}, "method": "One cell of this glass, which learned potentials quenched from the melt and DFT then relaxed. One cell's values scatter about the glass's. Springs kept the hot anions from pairing. So fast a quench leaves more disorder than a real glass has, and the composition may really crystallise or unmix. VASP then calculated the cells in r²SCAN+rVV10 at one k-point, without spin. A cell counts as relaxed if no force is over 0.15 eV/Å. A learned potential proposes how the ions follow a strain or a field, and directions in which it slides are pinned. That can leave one cell's modulus a fifth too high. The moduli are Voigt's averages, an upper bound. Neighbours are counted within 1.32 times the cation's usual distance to its three nearest anions, and their means are over the cations. The mean bond length averages each kind of bond's median. The formation energy is from the elements' crystals and molecules, whose runs had their own cutoff and k-meshes, with no correction. The electrons' responses are plain r²SCAN's. The spectrum is of independent electrons on a finer mesh, with the empty bands raised by HSE06's shift. Tauc's line is fitted where α is 30,000 to 200,000 per cm, and no gap is given where it ends well below the cells' lowest transitions. The index is at 633 nm, from ε∞ in a finite field, with that spectrum's dispersion.", "check_against_measurements": {"summary": "Against measurements on dense films and bulk glasses of oxides and oxynitrides, this method's mean error, and its root-mean-square error in a change, were: density 1% low and 5% (45 cases); Young's modulus 18% low and 21% (29 cases); index 1% high and 3% (34 cases); dielectric constant κ 3% low and 37% (76 cases); Tauc gap 13% low and 23% (31 cases, and 1 with no value). Over amorphous materials of all sorts, they were 1% high and 2% for 50 bond lengths, and 1% high and 13% for 53 coordination numbers. No formation energy or thermal conductivity was compared.", "properties": {"density": {"bar": "met", "least_change_taken_as_resolved": "12%"}, "Young's modulus": {"bar": "missed, with an error in a change of 21% (23% among films), against a bar of 11% and 64% for predicting no change", "least_change_taken_as_resolved": "26%"}, "refractive index": {"bar": "missed, with an error in a change of 4.1% among films, against a bar of 3.5% and 19% for predicting no change", "least_change_taken_as_resolved": "7%"}, "dielectric constant κ": {"bar": "missed, with an error in a change of 37% (45% among films), against a bar of 15% and 90% for predicting no change", "least_change_taken_as_resolved": "57%"}, "Tauc gap": {"bar": "missed, with an error in a change of 23%, against a bar of 9% and 39% for predicting no change", "least_change_taken_as_resolved": "26%"}, "mean bond length": {"bar": "missed, with an error in a change of 2.7% among films, against a bar of 2% and 22% for predicting no change", "least_change_taken_as_resolved": "4%"}, "mean coordination number": {"bar": "missed, with an error in a change of 13% (15% among films), against a bar of 10% and 69% for predicting no change", "least_change_taken_as_resolved": "17%"}}}, "atoms_in_the_cell": {"O": 68, "Si": 3, "Ta": 20, "Ti": 2, "Zr": 4}, "density_g_per_cm3": 6.992, "youngs_modulus_gpa": 104.942, "mean_coordination": 5.793, "mean_bond_length_angstrom": 1.984, "formation_energy_ev_per_atom": -3.121, "static_dielectric_constant": 18.357, "refractive_index": 2.125, "tauc_gap_ev": 4.61, "bulk_modulus_gpa": 78.52, "shear_modulus_gpa": 41.081, "electronic_dielectric_constant": 4.338, "hse06_gap_between_levels_at_gamma_ev": 4.75, "failures": [], "structure_from_the_learned_potential": {"cubic_cell_side_angstrom": 10.772, "positions_angstrom": {"O": [[4.296, 8.746, 4.966], [1.145, 3.248, 1.329], [5.355, 5.708, 1.53], [5.591, 0.504, 1.114], [3.058, 5.123, 7.434], [7.88, 5.748, 3.135], [2.466, 0.422, 3.6], [9.146, 6.786, 7.16], [3.608, 1.477, 9.531], [2.183, 2.31, 7.012], [0.446, 10.403, 7.766], [3.321, 4.417, 10.562], [1.07, 3.165, 9.354], [6.791, 5.872, 6.414], [1.754, 5.562, 4.982], [2.978, 0.045, 7.722], [4.045, 3.62, 5.779], [1.264, 6.045, 1.124], [10.555, 9.309, 0.485], [4.662, 7.007, 7.019], [5.574, 3.543, 3.351], [1.247, 7.963, 3.786], [4.984, 9.837, 8.895], [5.954, 1.291, 9.427], [9.022, 7.281, 1.346], [10.45, 5.144, 9.733], [8.276, 1.43, 5.219], [8.993, 4.664, 5.213], [10.461, 1.948, 7.514], [4.973, 5.894, 4.766], [8.048, 1.014, 7.7], [10.639, 5.576, 3.471], [3.395, 7.215, 2.947], [9.384, 4.569, 1.257], [7.245, 5.454, 10.358], [0.326, 4.524, 6.941], [7.048, 0.51, 3.341], [2.068, 2.705, 4.564], [3.235, 2.011, 1.701], [9.03, 7.629, 9.708], [2.79, 8.303, 8.433], [8.183, 9.825, 9.283], [6.593, 7.616, 8.752], [2.297, 9.88, 5.494], [2.098, 9.456, 1.73], [9.289, 7.621, 4.608], [8.446, 4.199, 7.696], [9.079, 9.533, 6.772], [10.364, 0.215, 4.783], [0.312, 0.595, 2.091], [10.47, 2.656, 3.343], [8.413, 0.365, 0.534], [8.0, 2.768, 3.106], [6.803, 8.604, 6.458], [2.951, 4.672, 2.839], [1.389, 0.375, 10.484], [4.417, 6.822, 10.113], [6.627, 3.489, 5.912], [5.635, 3.319, 0.407], [4.943, 1.186, 6.988], [8.971, 2.548, 9.681], [6.776, 8.803, 0.788], [4.912, 1.234, 4.483], [6.607, 8.2, 3.628], [8.578, 9.502, 2.474], [5.403, 4.564, 8.55], [0.822, 7.674, 6.587], [4.53, 9.542, 2.66]], "Si": [[7.787, 4.605, 6.281], [0.946, 10.287, 0.992], [4.584, 0.59, 8.43]], "Ta": [[7.808, 1.007, 9.53], [8.958, 5.949, 10.754], [1.592, 1.999, 2.881], [4.721, 7.968, 8.699], [6.459, 2.216, 4.366], [5.698, 7.671, 5.3], [1.497, 4.46, 0.058], [4.941, 4.959, 6.784], [8.682, 9.154, 0.355], [1.77, 6.227, 3.006], [1.735, 9.15, 7.153], [8.185, 8.2, 7.842], [6.276, 9.853, 2.282], [9.494, 0.534, 6.457], [2.787, 9.144, 3.531], [10.057, 3.592, 8.455], [2.121, 4.096, 6.193], [9.168, 4.328, 3.117], [5.289, 5.121, 10.501], [4.553, 1.833, 0.428]], "Ti": [[8.358, 7.583, 3.164], [4.685, 5.115, 3.093]], "Zr": [[10.501, 6.318, 5.596], [3.3, 1.101, 5.692], [1.517, 1.205, 8.691], [9.192, 0.869, 3.281]]}}, "structure_relaxed_by_dft": {"cubic_cell_side_angstrom": 10.764, "positions_angstrom": {"O": [[4.276, 8.762, 4.995], [1.138, 3.251, 1.31], [5.366, 5.687, 1.537], [5.561, 0.497, 1.094], [3.068, 5.12, 7.419], [7.842, 5.747, 3.15], [2.453, 0.433, 3.614], [9.152, 6.785, 7.139], [3.594, 1.478, 9.494], [2.184, 2.293, 6.993], [0.437, 10.398, 7.773], [3.378, 4.328, 10.573], [1.092, 3.163, 9.335], [6.796, 5.904, 6.414], [1.747, 5.542, 4.958], [2.987, 0.026, 7.692], [4.039, 3.606, 5.76], [1.287, 6.045, 1.09], [10.548, 9.297, 0.49], [4.672, 7.001, 7.041], [5.555, 3.536, 3.364], [1.228, 7.928, 3.799], [4.982, 9.827, 8.913], [5.934, 1.311, 9.411], [9.001, 7.274, 1.344], [10.47, 5.136, 9.727], [8.243, 1.425, 5.227], [8.995, 4.672, 5.206], [10.461, 1.953, 7.5], [4.97, 5.899, 4.787], [8.055, 1.029, 7.71], [10.629, 5.581, 3.434], [3.395, 7.211, 2.951], [9.34, 4.556, 1.251], [7.255, 5.46, 10.338], [0.331, 4.516, 6.933], [7.038, 0.526, 3.311], [2.037, 2.719, 4.559], [3.227, 2.001, 1.694], [9.037, 7.628, 9.691], [2.794, 8.288, 8.442], [8.17, 9.832, 9.285], [6.594, 7.598, 8.758], [2.247, 9.856, 5.477], [2.09, 9.45, 1.746], [9.274, 7.624, 4.597], [8.446, 4.222, 7.705], [9.078, 9.524, 6.772], [10.348, 0.246, 4.767], [0.316, 0.614, 2.079], [10.438, 2.679, 3.314], [8.404, 0.37, 0.554], [7.969, 2.78, 3.122], [6.784, 8.63, 6.486], [2.964, 4.649, 2.824], [1.391, 0.373, 10.47], [4.402, 6.777, 10.128], [6.62, 3.522, 5.917], [5.706, 3.301, 0.425], [4.956, 1.172, 6.963], [8.998, 2.542, 9.681], [6.758, 8.779, 0.785], [4.904, 1.212, 4.455], [6.576, 8.2, 3.64], [8.539, 9.485, 2.463], [5.428, 4.539, 8.545], [0.823, 7.664, 6.598], [4.507, 9.544, 2.687]], "Si": [[7.792, 4.634, 6.286], [0.946, 10.282, 0.991], [4.595, 0.584, 8.416]], "Ta": [[7.801, 1.024, 9.539], [8.974, 5.947, 10.74], [1.599, 2.01, 2.864], [4.719, 7.95, 8.728], [6.452, 2.206, 4.387], [5.683, 7.684, 5.328], [1.53, 4.451, 0.034], [4.951, 4.944, 6.779], [8.668, 9.148, 0.358], [1.783, 6.207, 2.98], [1.736, 9.144, 7.166], [8.186, 8.193, 7.85], [6.253, 9.845, 2.276], [9.491, 0.537, 6.457], [2.765, 9.136, 3.551], [10.063, 3.603, 8.44], [2.117, 4.084, 6.178], [9.157, 4.328, 3.118], [5.319, 5.092, 10.498], [4.552, 1.854, 0.402]], "Ti": [[8.32, 7.566, 3.165], [4.696, 5.112, 3.106]], "Zr": [[10.512, 6.336, 5.565], [3.302, 1.091, 5.67], [1.531, 1.21, 8.678], [9.173, 0.897, 3.26]]}}, "run_times": ["melt and quench on the learned potential PET-MAD-S 1.6 (with VASP's single points, to correct its pressure), 6 runs (97 to 104 atoms): 3,702 to 4,556 s each on 4 vCPUs (Intel Xeon).", "r²SCAN+rVV10 relaxation in VASP, 6 runs (97 to 104 atoms): 360 to 1,018 s each on 16 vCPUs (AMD EPYC, Intel Xeon).", "r²SCAN response to a field in VASP, 4 runs (97 to 104 atoms): 1,756 to 3,947 s each on 16 vCPUs (AMD EPYC, Intel Xeon).", "r²SCAN+rVV10 force constants in VASP, 4 runs (97 to 104 atoms): 629 to 714 s each on 16 vCPUs (AMD EPYC, Intel Xeon).", "r²SCAN+rVV10 elastic constants in VASP, 6 runs (97 to 104 atoms): 946 to 1,666 s each on 16 vCPUs (AMD EPYC, Intel Xeon).", "HSE06 levels in VASP, 4 runs (97 to 104 atoms): 217 to 333 s each on 16 vCPUs (AMD EPYC, Intel Xeon).", "r²SCAN optical spectrum in VASP, 4 runs (97 to 104 atoms): 917 to 960 s each on 16 vCPUs (AMD EPYC, Intel Xeon).", "r²SCAN response to a field in VASP (again, by damped steps, as the Born charges had missed their sum rule), 2 runs (101 to 104 atoms): 3,770 to 6,180 s each on 16 vCPUs (AMD EPYC)."]}